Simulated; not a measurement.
{"formula": "Na3Cr2TiSe6", "space_group": "C2/m", "property": "effective masses", "method": {"name": "r²SCAN without spin–orbit coupling or phonons, as the bare bands' conductivity masses, averaged over each edge's carriers at 300 K", "program": "The DFT code and BoltzTraP2 26.3.1", "known_error": "We have no test on magnets, whose masses depend strongly on the functional."}, "notes": ["A carrier's mass is the harmonic mean over directions.", "The distance to the next band is the least at one k-point, among the states within 0.1 eV of the edge.", "A density-of-states mass is that of one band with both spins which would hold as many carriers.", "The moments are held in their order, which a real crystal may have lost at 300 K. Another order, even of nearly the same energy, can halve or double a heavy mass.", "Coordinates of k are in the reciprocal axes of the conventional cell.", "The remaining notes are on the crystal's structure and ground state.", "r²SCAN can choose the wrong magnetic order, or give one to a crystal that really has none."], "caution": "Some of these results are doubtful; see the notes after them.", "structure": {"cell": {"a": 6.588, "b": 11.272, "c": 7.142, "beta": 107.65}, "sites": [["Na", "2a", 0, 0, 0], ["Na", "4g", 0, 0.3347, 0], ["Cr", "4h", 0, 0.1674, 0.5], ["Ti", "2d", 0, 0.5, 0.5], ["Se", "4i", 0.2273, 0, 0.7058], ["Se", "8j", 0.2399, 0.3307, 0.7069]], "relaxed_in": "r²SCAN", "starting_structure": "a calculated one from the Alexandria database"}, "values": {"electron_mass_mₑ": 1.4, "electron_masses_by_direction_mₑ": {"along b": 0.8, "at 14° from a": 1.8, "at 14° from the normal to the ab plane": 3.1}, "electron_density_of_states_mass_mₑ": 1.8, "effective_density_of_conduction_states_at_300_K_per_cm3": 6e+19, "conduction_bottom_at": "near k = (0.5, 0, −0.5)", "distance_to_the_next_conduction_band_of_its_spin_eV": 0.09, "distance_to_the_conduction_bottom_of_the_other_spin_eV": 0.44, "hole_mass_mₑ": 1.4, "hole_masses_by_direction_mₑ": {"at 13° from a": 0.64, "along b": 2.9, "at 13° from the normal to the ab plane": 4.6}, "hole_density_of_states_mass_mₑ": 1.1, "effective_density_of_valence_states_at_300_K_per_cm3": 3e+19, "valence_top_at": "zone-boundary point k = (0, 1, 0)", "distance_to_the_next_valence_band_of_its_spin_eV": 1.06, "distance_to_the_valence_top_of_the_other_spin_eV": 0.95}, "ground_state": {"method": "r²SCAN", "program": "dft", "energy_above_hull_meV_per_atom": 12, "magnetic_order": "ferromagnetic", "kind_of_order_is_decided_in_this_method": false}, "notes_on_the_results": {"notes": ["The gap of these bands, 0.17 eV, is well under HSE06's, 1.37, but HSE06 can overstate the gaps of such compounds, so either may be the nearer.", "The real crystal may be a metal, without these band edges.", "The remaining notes are on the crystal's structure and ground state.", "The magnetic order is undecided, since the lowest states are too close to rank with confidence.", "The gap depends on the order: in r²SCAN and on the same k-points, another state, with opposed spins and no net moment, has a gap that is 0.08 eV wider.", "Calculated moments can open a gap as narrow as this crystal's in one that is really a metal, as r²SCAN's do in TaSe₂, though a real gap may also be wider."]}, "run_times": {"this_property": ["r²SCAN single point with band energies, 7 runs (12 atoms, 192 k-points, spin-polarised): from 21 s (bands at 1 k-point) to 61 s (bands at 301 k-points) on 16 vCPUs (Intel Xeon), summing to 4.8 min.", "BoltzTraP2, band interpolation and Boltzmann transport (12 atoms, 6 bands, 615 irreducible k-points): 24 s on 4 vCPUs (AMD EPYC).", "Together these used 78 vCPU-minutes."]}}